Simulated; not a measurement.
{"formula": "InSbSe3", "space_group": "Cmc2_1", "property": "Raman spectrum", "method": {"name": "harmonic modes at Γ, from force constants by displacements in r²SCAN+rVV10, and Born charges and Raman tensors by perturbation theory in r²SCAN, with Placzek's formula for a powder's areas at 532 nm and 300 K, off resonance", "program": "The DFT code, with our own scripts for the modes, their symmetries and their areas", "known_error": "In our tests on 40 insulators, half of 110 measured Raman lines were met within 1.4%, and nine in ten within 7%; the line of largest area was the one that is measured strongest in 8 of 10 crystals (whose spectra we took from memory), and no efficiency was set against a measured one."}, "notes": ["Strongest means of largest area. Widths aren't calculated, and a narrow line may stand taller.", "Only a few kinds of bond are examined in naming a mode's motion, so it may also stretch others.", "Polar modes are given at their transverse frequencies, with only the Raman area that is scattered within about 15 cm⁻¹ of those. Their longitudinal and oblique waves scatter at other frequencies, and are left out of the lines, the total and the shares.", "Stability away from Γ wasn't calculated.", "The values leave out spin–orbit coupling."], "caution": "Some of these results are doubtful; see the notes after them.", "values": {"lines_allowed_by_symmetry": 27, "strongest_line_cm-1": 105, "strongest_line_percent_of_area": 18, "strongest_line_efficiency_1e-9_per_cm_per_sr": 16000, "total_efficiency_1e-9_per_cm_per_sr": 90000, "lines": [{"frequency_cm-1": 33, "symmetry": "B2", "area_percent_of_strongest": null, "kinetic_energy_and_motion": "In 45%, Se 32%, Sb 23%"}, {"frequency_cm-1": 43, "symmetry": "A2", "area_percent_of_strongest": null, "kinetic_energy_and_motion": "In 37%, Se 36%, Sb 26%"}, {"frequency_cm-1": 47, "symmetry": "A1", "area_percent_of_strongest": null, "kinetic_energy_and_motion": "In 39%, Se 36%, Sb 25%"}, {"frequency_cm-1": 61, "symmetry": "A2", "area_percent_of_strongest": "<1", "kinetic_energy_and_motion": "Sb 46%, Se 34%, In 21%"}, {"frequency_cm-1": 70, "symmetry": "B2", "area_percent_of_strongest": "<1", "kinetic_energy_and_motion": "Sb 39%, In 37%, Se 24%"}, {"frequency_cm-1": 75, "symmetry": "B1", "area_percent_of_strongest": 3, "kinetic_energy_and_motion": "Sb 42%, In 29%, Se 28%"}, {"frequency_cm-1": 79, "symmetry": "A1", "area_percent_of_strongest": 56, "kinetic_energy_and_motion": "Se 60%, In 22%, Sb 18%"}, {"frequency_cm-1": 88, "symmetry": "A1", "area_percent_of_strongest": 42, "kinetic_energy_and_motion": "Se 51%, Sb 26%, In 23%"}, {"frequency_cm-1": 98, "symmetry": "B1", "area_percent_of_strongest": 64, "kinetic_energy_and_motion": "Se 86%; stretches Sb–Se and In–Se"}, {"frequency_cm-1": 101, "symmetry": "B2", "area_percent_of_strongest": 8, "kinetic_energy_and_motion": "Se 54%, Sb 27%, In 19%"}, {"frequency_cm-1": 105, "symmetry": "A1", "area_percent_of_strongest": 100, "kinetic_energy_and_motion": "Se 64%, In 24%"}, {"frequency_cm-1": 108, "symmetry": "A2", "area_percent_of_strongest": 46, "kinetic_energy_and_motion": "Se 85%; stretches Sb–Se"}, {"frequency_cm-1": 120, "symmetry": "A1", "area_percent_of_strongest": 20, "kinetic_energy_and_motion": "Se 71%, Sb 17%; stretches In–Se and Sb–Se"}, {"frequency_cm-1": 123, "symmetry": "B2", "area_percent_of_strongest": 10, "kinetic_energy_and_motion": "Se 78%; stretches Sb–Se"}, {"frequency_cm-1": 129, "symmetry": "B2", "area_percent_of_strongest": 4, "kinetic_energy_and_motion": "Se 83%; stretches In–Se"}, {"frequency_cm-1": 140, "symmetry": "A2", "area_percent_of_strongest": 8, "kinetic_energy_and_motion": "Se 79%; stretches Sb–Se and In–Se"}, {"frequency_cm-1": 140, "symmetry": "B1", "area_percent_of_strongest": 22, "kinetic_energy_and_motion": "Se 72%, Sb 18%; stretches Sb–Se"}, {"frequency_cm-1": 141, "symmetry": "A1", "area_percent_of_strongest": 65, "kinetic_energy_and_motion": "Se 86%; stretches In–Se and Sb–Se"}, {"frequency_cm-1": 155, "symmetry": "B2", "area_percent_of_strongest": 9, "kinetic_energy_and_motion": "Se 92%; stretches In–Se"}, {"frequency_cm-1": 157, "symmetry": "B1", "area_percent_of_strongest": 8, "kinetic_energy_and_motion": "Se 64%, In 34%; stretches In–Se"}, {"frequency_cm-1": 158, "symmetry": "A2", "area_percent_of_strongest": 9, "kinetic_energy_and_motion": "Se 66%, In 28%; stretches In–Se"}, {"frequency_cm-1": 161, "symmetry": "A1", "area_percent_of_strongest": 22, "kinetic_energy_and_motion": "Se 82%; stretches In–Se and Sb–Se"}, {"frequency_cm-1": 163, "symmetry": "B2", "area_percent_of_strongest": 1, "kinetic_energy_and_motion": "Se 87%"}, {"frequency_cm-1": 187, "symmetry": "A1", "area_percent_of_strongest": 6, "kinetic_energy_and_motion": "Se 50%, Sb 35%; stretches Sb–Se"}, {"frequency_cm-1": 202, "symmetry": "B2", "area_percent_of_strongest": 4, "kinetic_energy_and_motion": "Se 42%, In 30%, Sb 28%; stretches In–Se and Sb–Se"}, {"frequency_cm-1": 213, "symmetry": "B2", "area_percent_of_strongest": 1, "kinetic_energy_and_motion": "Se 58%, Sb 38%; stretches Sb–Se"}, {"frequency_cm-1": 225, "symmetry": "A1", "area_percent_of_strongest": 56, "kinetic_energy_and_motion": "Se 49%, Sb 35%, In 16%; stretches Sb–Se"}], "optical_modes_by_where_symmetry_allows_them": {"Raman": "5A2", "Raman and infrared": "9A1 + 4B1 + 9B2"}, "mean_electronic_permittivity": 11.84}, "structure": {"cell": {"a": 3.953, "b": 19.818, "c": 6.822}, "sites": [["In", "4a", 0, 0.1587, 0], ["Sb", "4a", 0, 0.3515, 0.0042], ["Se", "4a", 0, 0.0749, 0.6716], ["Se", "4a", 0, 0.2541, 0.3499], ["Se", "4a", 0, 0.4169, 0.6603]], "relaxed_in": "r²SCAN+rVV10", "starting_structure": "a calculated one from the Alexandria database"}, "ground_state": {"method": "r²SCAN+rVV10", "program": "dft", "energy_above_hull_meV_per_atom": 22, "magnetic_order": "none"}, "notes_on_the_results": {"notes": ["Its lines under 50 cm⁻¹ aren't counted among the strongest, in the shares or in the efficiencies. They lie close to the laser's own line, and their areas go nearly as the inverse square of an unsure frequency. As calculated, and in percent of the strongest line above 50 cm⁻¹, those areas are 14 at 33, under 1 at 43 and 25 at 47 cm⁻¹.", "The line at 141 cm⁻¹ is 65% as strong as the strongest, so the calculation's error could make them change places.", "In the vibration at 105 cm⁻¹, with the largest move of an atom taken as 0.1 Å, the first-order changes of length include −0.04 to +0.09 Å for Sb–Se (2.68 to 3.06 Å long, and changing most at 3.05) and −0.08 to +0.05 Å for In–Se (2.71 to 3.04 Å long, and changing most at 2.82).", "For the three strongest lines above 50 cm⁻¹, the sites with at least 15% of the kinetic energy are: Se2 (43%), In (24%) and Se1 (16%) in the A1 line at 105 cm⁻¹; Se2 (60%) and Se1 (22%) in the A1 line at 141 cm⁻¹; Se2 (63%) and Se3 (18%) in the B1 line at 98 cm⁻¹. An element's sites are numbered in the structure's order.", "With a least direct gap of only 1.15 eV in r²SCAN+rVV10, the Raman strengths are rough, and in our test a gap of 1.2 eV gave ZnO the wrong strongest line. They grow fast as a gap narrows, so any error in the gap shows in them, and a laser of 2.33 eV that is near the real gap, or above it, gives other strengths, by resonance.", "The remaining notes are on the crystal's structure and ground state.", "In a separate calculation of its elastic constants at 0 K, a strain lowered the structure's energy, so it came out mechanically unstable. These values are for it undistorted.", "The crystal lies 22 meV per atom above another structure of this formula, one from the Materials Project in space group Pnma.", "In r²SCAN+rVV10, a gap as narrow as this crystal's is often half the real one, or less."]}, "run_times": {"this_property": ["r²SCAN+rVV10 finite-difference Γ-point phonons with their ground state (10 atoms, 135 k-points): 2.5 min on 16 vCPUs (AMD EPYC).", "r²SCAN DFPT permittivity and Born charges with their ground state (10 atoms, 135 k-points, further k-points of its own for the field's response): 67 s on 16 vCPUs (AMD EPYC).", "r²SCAN DFPT Raman tensors and χ⁽²⁾ with their ground state (10 atoms, 36 k-points, 1,125-point k-mesh for the density and further k-points of its own for the field's response): 9.7 min on 16 vCPUs (AMD EPYC).", "Together these used 3.5 vCPU-hours."]}}